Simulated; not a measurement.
{"formula": "Zr6In2Al", "space_group": "P-62m", "property": "electric field gradients and quadrupole couplings", "method": {"name": "r²SCAN", "program": "dft", "known_error": "In our tests on 74 crystals, 83 quadrupole couplings of various elements lay typically 10% from the measured ones, and within 25% four times in five, though small ones can be far off."}, "notes": ["The gradients are for atoms at rest. Vzz is the tensor's principal value of largest size. A coupling is the size of eQVzz/h, for the isotope's tabulated quadrupole moment Q (Stone, IAEA, INDC(NDS)-0833, 2021). A site's number counts its element's sites in the structure's order.", "Spin–orbit coupling is left out, which can move the gradients at and beside In. In our tests it moved some heavy elements' by next to nothing, and Bi's in Bi₂Se₃ by over half."], "caution": "Some of these results are doubtful; see the notes after them.", "values": {"sites": {"Zr1": {"Vzz_1e21_V_per_m2": -2.99, "asymmetry": 0.03, "isotope": "91Zr", "quadrupole_coupling_size_MHz": 12.7, "highest_NQR_line_MHz": 3.82}, "Zr2": {"Vzz_1e21_V_per_m2": -6.52, "asymmetry": 0.78, "isotope": "91Zr", "quadrupole_coupling_size_MHz": 27.7, "highest_NQR_line_MHz": 7.61}, "In": {"Vzz_1e21_V_per_m2": 17.5, "asymmetry": 0.0, "isotope": "115In", "quadrupole_coupling_size_MHz": 327, "highest_NQR_line_MHz": 54.5}, "Al": {"Vzz_1e21_V_per_m2": 1.05, "asymmetry": 0.0, "Vzz_axis": "along c", "isotope": "27Al", "quadrupole_coupling_size_MHz": 3.73, "highest_NQR_line_MHz": 1.12}}}, "structure": {"cell": {"a": 8.06, "c": 3.606}, "sites": [["Zr", "3f", 0.2649, 0, 0], ["Zr", "3g", 0.6148, 0, 0.5], ["In", "2c", "1/3", "2/3", 0], ["Al", "1b", 0, 0, 0.5]], "relaxed_in": "r²SCAN", "starting_structure": "a calculated one from the Alexandria database"}, "ground_state": {"method": "r²SCAN", "program": "dft", "energy_above_hull_meV_per_atom": 79, "magnetic_order": "none"}, "notes_on_the_results": {"notes": ["By Löwdin's projections, Al's p orbital along the axis of Vzz holds 0.80 electrons, and the two across it 0.93 each on average. These counts move charge from anions to cations, so they compare only between sites with like neighbours, and to about 0.03 electron. In our tests an imbalance of under 0.2 electron followed the gradient poorly.", "At Zr1, Zr2 and In, a coarser mesh of k-points may change the gradient by up to a quarter, or by 0.04 × 10²¹ V/m² where it is small."]}, "run_times": {"this_property": ["r²SCAN single point with electric field gradients (9 atoms, 2,300 k-points): 17 s on 16 vCPUs (AMD EPYC).", "r²SCAN single point with electric field gradients (9 atoms, 1,152 k-points): 36 s on 4 vCPUs (Intel Xeon).", "r²SCAN single point (9 atoms, 504 k-points): 20 s on 4 vCPUs (AMD EPYC).", "Together these used 8.3 vCPU-minutes."]}}